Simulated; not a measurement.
{"subject": "Segregation of O as an interstitial to the Σ5 (210)[001] symmetric tilt boundary of RuAl (CsCl type)", "series": ["Guests as interstitials at the Σ5 (210)[001] symmetric tilt boundary of RuAl (CsCl type), in which the guest changes", "O as an interstitial at the grain boundaries of RuAl (CsCl type), in which the boundary changes"], "method": "Plane-wave PAW r²SCAN, at a cutoff of 540 eV, with no spin–orbit coupling, zero-point energy or entropy. The periodic cell has 204 sites and one guest for every 1.19 nm² of the boundary, 8.9 Å from its images. Its size is fixed, and its second boundary, whose atoms are held, is 11.6 Å away. The learned potential PET-MAD proposed forms at the boundary from 66 starts. r²SCAN relaxed 6 of those forms, mostly the likeliest to be lowest. The perfect crystal, in a cell of 128 sites, was searched likewise. Throughout, the perfect crystal included, the guest is an added atom. It may prefer another sort of site, which isn't compared here. A guest beside a vacancy wasn't tried, and a large one may lie lower there. Relaxations ran to 0.015 eV/Å, looser than the program's default, on 3 k-points with a Gaussian smearing of 0.25 eV. Each energy is a single point on 20 k-points, at a smearing of 0.15 eV, with a search for lower electronic states, extrapolated to no smearing. In those the program solves a few k-points and interpolates to the rest, which isn't its default, and the search's trials take a coarser mesh. The other cells' meshes are about as dense. The other methods are such single points on r²SCAN's lowest structures, scaled to their own volume of RuAl: PBEsol (510 eV, lengths × 0.9975) and RPBE (510 eV, lengths × 1.0131). Neighbours are an element's atoms up to 1.25 times as far as its nearest. A Bader charge is left out where the program warned that the basins are ill-defined. A segregation energy is a form's energy less that of the guest's lowest form in the perfect crystal, so a negative one means that the boundary binds it. Whether the guest would dissolve or precipitate isn't tested.", "known_errors": "In our tests on 6 cases in conducting compounds, twice the area moved the lowest segregation energy by 0.03 eV on average (3% of the mean size, and at most 0.05 eV), and the change in the work of separation by 0.02 eV on average (2% of the mean size, and at most 0.03 eV). Harder searches on other potentials found a form over 0.05 eV lower, in the bulk or at the boundary, in 1 of 20 random cases, and on the faces in 1 of 20. The wider cells were of NiAl, RuAl and TiN, the searches were in those, ZrN and TaN, and neither had a silicide or an antisite. An added guest in a conducting compound has many forms. ", "lab_check": "Too few measurements could be compared to pass or fail our segregation energies in conducting compounds. Against the only one, a loosely measured free energy in NiAl, r²SCAN bound the guest too strongly, by 438% of the measured size.", "clean_boundary": {"method": "r²SCAN", "crystal": "CsCl type", "sigma": 5, "disorientation_deg": 36.87, "energy_J_m2": 1.198, "excess_volume_A": 0.22, "work_of_separation_J_m2": 3.83, "roomiest_hole_radius_A": 2.08, "roomiest_hole_radius_in_the_bulk_A": 1.67, "repeat_in_coincidence_cells": 2, "found_by": "A search of 1,671 trials on interatomic potentials, ranked by the learned PET-MAD, varied the grains' slide, the boundary's number of atoms and its repeat, at the crystal's composition. r²SCAN relaxed the lowest candidates, and this is the lowest of those that ended soundly, or the simplest that ties with it."}, "in_the_perfect_crystal": [{"form": "interstitial", "r²SCAN": {"nearest_site_of_the_clean_cell_A": 1.49, "guest_to_neighbours_A": {"Al": [1.81, 1.81], "Ru": [2.15, 2.15, 2.15, 2.15]}, "guest_Voronoi_volume_A3": 8.4, "largest_move_of_the_host_A": 0.32, "guest_Bader_charge_e": -1.45}}], "at_the_boundary": [{"form": "interstitial, 0.8 Å from the plane", "such_places_per_nm2": 2.51, "r²SCAN": {"nearest_site_of_the_clean_cell_A": 1.51, "guest_to_neighbours_A": {"Al": [1.77, 1.8, 1.94], "Ru": [2.19, 2.19]}, "guest_Voronoi_volume_A3": 10.0, "largest_move_of_the_host_A": 0.3, "segregation_energy_eV": -0.73}}, {"form": "interstitial, 0.3 Å from the plane", "such_places_per_nm2": 2.51, "r²SCAN": {"nearest_site_of_the_clean_cell_A": 1.95, "guest_to_neighbours_A": {"Al": [1.96, 1.96, 2.04, 2.04], "Ru": [2.26, 2.53]}, "guest_Voronoi_volume_A3": 9.5, "largest_move_of_the_host_A": 0.47, "guest_Bader_charge_e": -1.7, "segregation_energy_eV": -0.53}}, {"form": "interstitial, 0.3 Å from the plane", "such_places_per_nm2": 2.51, "r²SCAN": {"nearest_site_of_the_clean_cell_A": 1.43, "guest_to_neighbours_A": {"Al": [1.72, 1.73], "Ru": [2.04, 2.04]}, "guest_Voronoi_volume_A3": 10.4, "largest_move_of_the_host_A": 0.33, "guest_Bader_charge_e": -1.53, "segregation_energy_eV": -0.51}}, {"form": "interstitial, 0.3 Å from the plane", "such_places_per_nm2": 5.03, "r²SCAN": {"nearest_site_of_the_clean_cell_A": 1.75, "guest_to_neighbours_A": {"Al": [1.84, 1.85, 1.94], "Ru": [2.21, 2.33]}, "guest_Voronoi_volume_A3": 9.5, "largest_move_of_the_host_A": 0.18, "segregation_energy_eV": -0.45}}, {"form": "interstitial, 0.8 Å from the plane", "such_places_per_nm2": 2.51, "r²SCAN": {"nearest_site_of_the_clean_cell_A": 1.55, "guest_to_neighbours_A": {"Al": [1.78, 1.78], "Ru": [2.17, 2.24, 2.56]}, "guest_Voronoi_volume_A3": 10.5, "largest_move_of_the_host_A": 0.47, "guest_Bader_charge_e": -1.53, "segregation_energy_eV": -0.42}}, {"form": "interstitial, 1.9 Å from the plane", "such_places_per_nm2": 2.51, "r²SCAN": {"nearest_site_of_the_clean_cell_A": 1.75, "guest_to_neighbours_A": {"Al": [1.88, 1.88], "Ru": [2.18, 2.29, 2.41]}, "guest_Voronoi_volume_A3": 9.7, "largest_move_of_the_host_A": 0.34, "guest_Bader_charge_e": -1.5, "segregation_energy_eV": -0.41}}], "lowest_form": {"segregation_energy_eV": {"r²SCAN": -0.73, "PBEsol": -0.86, "RPBE": -0.88}, "agreement": "The methods agree on the sign. In r²SCAN, PBEsol and RPBE the boundary binds the guest. They span 0.15 eV, or 17% of the largest."}, "cohesion": {"method": "The cell is parted at the weakest cut that was found for the clean boundary (others may be as weak) by 13 Å of vacuum, with a dipole correction, and relaxed. The change in the work of separation is the guest's energy on the faces less that in its lowest form at the boundary (Rice and Wang's measure), so a positive one strengthens it and a negative one embrittles it. This is ideal brittle parting, with no plasticity, and it matters only as far as the guest gathers there. r²SCAN relaxed 4 of the potential's forms on the faces.", "lab_check": "Too few measurements could be compared to pass or fail our changes to cohesion in conducting compounds. r²SCAN had the right sign for 0 of 2 guests that mechanical tests find to strengthen NiAl's boundaries, or for 2 of 2 with the guest left where the cut finds it. No other compound was checked.", "doubts": ["Some of these results are doubtful; see the notes after them."], "with_the_guest_in_its_lowest_form_on_or_just_under_either_face": {"form": "added, 1.0 Å beyond the outermost plane of a face that ends in Al", "r²SCAN": {"guest_to_neighbours_A": {"Al": [1.78, 1.78], "Ru": [2.29]}, "largest_move_of_the_host_A": 0.16, "guest_Bader_charge_e": -1.57, "change_in_work_function_eV": 0.12, "segregation_energy_eV": -2.54}, "change_in_work_of_separation_eV_per_guest": {"r²SCAN": -1.82, "PBEsol": -1.75, "RPBE": -1.88}, "at_this_coverage": {"r²SCAN": {"J_m2": -0.24, "percent_of_the_clean_work": -6.4}}, "agreement": "The methods agree on the sign. In r²SCAN, PBEsol and RPBE it lowers the work of separation of the boundary. They span 0.13 eV, or 7% of the largest."}, "with_the_guest_left_where_that_cut_finds_it": {"form": "added, 0.9 Å beyond the outermost plane of a face that ends in Al", "r²SCAN": {"guest_to_neighbours_A": {"Al": [1.77], "Ru": [2.05, 2.05]}, "largest_move_of_the_host_A": 0.27, "guest_Bader_charge_e": -1.25, "change_in_work_function_eV": 0.01, "segregation_energy_eV": -2.25}, "change_in_work_of_separation_eV_per_guest": {"r²SCAN": -1.52, "PBEsol": -1.48, "RPBE": -1.56}, "at_this_coverage": {"r²SCAN": {"J_m2": -0.2, "percent_of_the_clean_work": -5.3}}, "agreement": "The methods agree on the sign. In r²SCAN, PBEsol and RPBE it lowers the work of this parting, which isn't the easiest. They span 0.08 eV, or 5% of the largest."}, "notes_on_the_results": {"doubts": ["In r²SCAN, on the faces, the cell without the guest is magnetic, which may be an artefact."]}}, "structure": {"about": "The lowest form at the boundary, relaxed in r²SCAN, in Å, from the guest outwards. The boundary is normal to z.", "cell": [[8.949, 0.0, 0.0], [0.0, 13.341, 0.0], [0.0, 0.0, 23.119]], "atoms": "O 0.00 0.00 0.00; Al 0.00 1.56 0.84; Al 0.00 -1.71 -0.57; Al 0.00 0.89 -1.72; Ru 1.46 -0.82 1.41; Ru -1.46 -0.82 1.41; Ru 1.50 -1.19 -2.46; Ru -1.50 -1.20 -2.46; Al 2.96 1.25 0.84; Al -2.96 1.25 0.84; Al 2.91 -1.58 -0.46; Al -2.91 -1.57 -0.46; Ru 1.52 2.93 -0.63; Ru -1.53 2.93 -0.63; Al 0.00 -0.06 3.39; Al 0.00 -2.90 1.92; Al -2.98 0.92 -1.77; Al 2.98 0.92 -1.77; Ru 1.49 1.93 2.69; Ru -1.50 1.94 2.69; Ru 1.49 -3.62 -0.27; Ru -1.50 -3.62 -0.27; Ru 1.48 1.52 -3.61; Ru -1.48 1.52 -3.61; Al 0.00 -3.31 -2.70; Al 0.00 -0.47 -4.38; Al 0.00 3.94 2.01; Al 0.00 3.45 -2.87; Al 3.00 -0.11 3.34; Al -3.00 -0.11 3.33; Al -2.99 -2.84 1.93; Al 2.99 -2.84 1.93; Ru -1.48 -2.12 3.93; Ru 1.48 -2.12 3.93; Ru 4.47 -0.78 1.27; Al 0.00 4.95 -0.55; Ru 4.47 -1.13 -2.29; Al 3.02 -3.28 -2.64; Al -3.02 -3.28 -2.64; Al 2.98 3.86 1.93; Al -2.98 3.87 1.93; Al 3.02 -0.47 -4.35; Al -3.02 -0.47 -4.35; Ru 4.47 2.85 -0.59; Al 2.98 3.46 -2.89; Al -2.98 3.46 -2.89; Al 0.00 2.62 4.75; Al 0.00 -5.43 0.83; Ru 4.47 1.93 2.66; Ru -1.50 0.59 5.31; Ru 1.50 0.60 5.31; Ru 1.50 -2.59 -4.83; Ru -1.50 -2.59 -4.83; Ru 1.50 -4.80 2.68; Ru -1.50 -4.80 2.68; Ru 4.47 -3.55 -0.25; Al 3.01 4.96 -0.56; Al -3.01 4.96 -0.56; Ru 4.47 1.55 -3.63; Ru 0.00 -5.82 -1.57; Al 0.00 2.18 -5.65; Al 0.00 -1.44 5.93; Ru -1.50 5.85 1.19; Ru 1.50 5.85 1.19; Al 2.99 2.61 4.74; Al -2.99 2.61 4.74; Al 0.00 -4.10 4.67; Ru -1.50 4.56 3.95; Ru 1.50 4.56 3.95; Al 3.01 -5.40 0.83; Al -3.01 -5.40 0.83; Ru 1.49 5.56 -2.41; Ru -1.49 5.56 -2.41; Ru 4.47 -2.12 3.93; Ru 1.50 -5.18 -3.56; Ru -1.51 -5.18 -3.56; Ru -1.50 0.16 -6.30; Ru 1.50 0.16 -6.30; Ru 1.48 4.16 -4.91; Ru -1.48 4.16 -4.91; Ru 2.99 -5.82 -1.57; Ru -2.99 -5.82 -1.57; Al 2.98 2.19 -5.65; Al -2.98 2.19 -5.65; Al 2.98 -1.44 5.92; Al -2.98 -1.44 5.92; Al -2.98 -4.08 4.67; Al 2.98 -4.08 4.67; Ru 4.47 0.59 5.31; Ru 4.47 -2.58 -4.82; Ru 4.47 -4.78 2.69; Al 0.00 -1.86 -6.85; Al 0.00 -4.48 -5.66; Al 0.00 6.52 3.27; Al 0.00 1.24 7.26; Ru 4.47 5.85 1.21; Ru -4.47 4.55 3.93; Ru -4.47 5.56 -2.43; Al 0.00 6.20 -4.39; Ru -1.49 -3.42 6.66; Ru 1.49 -3.42 6.66; Ru 1.49 3.32 6.77; Ru -1.49 3.32 6.77; Al 2.99 -1.86 -6.85; Al -2.99 -1.86 -6.85; Ru 4.47 -5.20 -3.56; Ru 4.47 0.17 -6.30; Al 2.99 -4.49 -5.66; Al -2.99 -4.49 -5.66; Ru 4.47 4.16 -4.92; Al -2.99 6.52 3.27; Al 2.98 6.52 3.27; Al 0.00 5.22 5.92; Al 2.99 1.24 7.26; Al -2.99 1.24 7.26; Ru -1.49 -0.79 7.94; Ru 1.49 -0.79 7.94; Al 2.98 6.18 -4.40; Al -2.98 6.18 -4.40; Ru -1.49 -6.13 5.27; Ru 1.49 -6.13 5.27; Ru 1.49 2.86 -7.65; Ru -1.49 2.86 -7.65; Al 0.00 0.87 -8.27; Al 0.00 4.83 -6.90; Al -2.99 5.22 5.92; Al 2.99 5.23 5.92; Ru -1.49 -3.80 -7.64; Ru 1.49 -3.80 -7.64; Ru -4.47 -3.42 6.65; Ru 4.47 3.32 6.77; Al -2.98 0.87 -8.27; Al 2.98 0.87 -8.27; Al 2.98 4.82 -6.90; Al -2.98 4.83 -6.90; Al 0.00 -5.45 7.18; Al 0.00 -2.71 8.68; Ru 1.49 -1.17 -8.89; Ru -1.49 -1.17 -8.89; Ru 4.47 -0.79 7.94; Ru -1.49 -6.47 -6.31; Ru 1.49 -6.47 -6.31; Ru -4.47 -6.13 5.27; Ru 4.47 2.86 -7.65; Al 2.98 -5.45 7.18; Al -2.98 -5.45 7.18; Ru 1.49 1.87 9.26; Ru -1.49 1.87 9.26; Al -2.99 -2.71 8.68; Al 2.99 -2.71 8.68; Ru 4.47 -3.80 -7.64; Al 0.00 4.00 8.90; Al 0.00 -0.18 9.80; Ru 4.47 -1.17 -8.90; Ru 1.49 5.93 8.02; Ru -1.49 5.93 8.02; Ru 4.47 -6.47 -6.31; Al 0.00 -5.77 -8.30; Al 0.00 -3.10 -9.62; Al -2.98 4.00 8.90; Al 2.98 4.00 8.90; Al -2.98 -0.18 9.80; Al 2.98 -0.18 9.80; Al 0.00 3.59 -9.64; Ru 1.49 -4.81 9.16; Ru -1.49 -4.81 9.16; Ru 4.47 1.87 9.26; Ru 1.49 1.54 -10.30; Ru -1.49 1.54 -10.30; Al 2.98 -5.77 -8.30; Al -2.98 -5.77 -8.30; Al -2.98 -3.10 -9.62; Al 2.98 -3.10 -9.62; Ru -1.49 5.54 -8.89; Ru 1.49 5.54 -8.89; Al -2.98 3.59 -9.64; Al 2.98 3.59 -9.64; Al 0.00 -0.51 -10.72; Ru 4.47 5.93 8.02; Al -2.98 -0.51 -10.72; Al 2.98 -0.51 -10.72; Ru 1.49 -2.10 10.96; Ru -1.49 -2.10 10.96; Ru 4.47 -4.81 9.16; Ru 4.47 1.54 -10.31; Al 0.00 2.39 11.09; Ru -4.47 5.54 -8.89; Ru 1.49 -5.08 -10.37; Ru -1.49 -5.08 -10.37; Al -2.98 2.39 11.09; Al 2.98 2.39 11.09; Al 0.00 -4.17 11.01; Ru 0.00 6.56 9.99; Ru 4.47 -2.10 10.96; Al -2.98 -4.17 11.01; Al 2.98 -4.17 11.01; Ru 1.49 4.38 11.30; Ru -1.49 4.38 11.30; Ru -2.98 6.56 9.99; Ru 2.98 6.56 9.99; Al 0.00 6.18 -10.72; Ru 4.47 -5.08 -10.37; Al -2.98 6.18 -10.72; Al 2.98 6.18 -10.72; Ru 4.47 4.38 11.30"}, "run_times": ["relaxations with the learned potential PET-MAD, which propose the guest's sites, 3 runs (128 to 204 atoms): 149 to 443 s each on 16 vCPUs (AMD EPYC).", "r²SCAN relaxation, 2 runs (128 to 129 atoms): 155 to 159 s each on 8 vCPUs (AMD EPYC).", "r²SCAN single point, with a search for lower electronic states, in the DFT code (128 atoms): 33 s on one H100.", "r²SCAN single point, with a search for lower electronic states, in the DFT code, 12 runs (129 to 205 atoms): 36 to 354 s each on one H200.", "PBEsol stresses of the perfect crystal, for its lattice, in the DFT code (2 atoms): 5 s on 16 vCPUs (AMD EPYC).", "PBEsol single point, with a search for lower electronic states, in the DFT code, 7 runs (128 to 205 atoms): 21 to 52 s each on one H200.", "RPBE stresses of the perfect crystal, for its lattice, in the DFT code (2 atoms): 5 s on 16 vCPUs (AMD EPYC).", "RPBE single point, with a search for lower electronic states, in the DFT code, 7 runs (128 to 205 atoms): 22 to 68 s each on one H200.", "r²SCAN relaxation, 11 runs (204 to 205 atoms): 211 to 2,868 s each on 16 vCPUs (AMD EPYC, Intel Xeon).", "r²SCAN single point, with a search for lower electronic states, in the DFT code, in which at least one calculation stopped for want of memory, 4 runs (204 to 205 atoms): 900 to 1,040 s each on 16 vCPUs (AMD EPYC).", "r²SCAN relaxation, 5 runs (204 to 205 atoms): 45 to 59 s each on one H200."]}